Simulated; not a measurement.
{"formula": "YMo6S8", "space_group": "R-3", "property": "core-level binding energy in X-ray photoemission", "of": {"line": "Y 3d5/2"}, "method": {"name": "HSE06 without the valence electrons' spin–orbit coupling, with a core electron lifted to the Fermi level on one atom in a supercell of 30 atoms, and the valence electrons relaxed (ΔSCF)", "program": "dft", "known_error": "In our tests without moments, this calculation in HSE06 put 15 measured lines of elements past Ti too low by 0.4 to 2.8 eV, so only differences between one element's crystals should be set against measurements."}, "notes": ["The energies are the calculation's own, with no measured line to set their scale. In the supercell, the DFT code's search for a lower state of the electrons was off. Satellites, vibrations and surfaces are left out."], "structure": {"cell": {"a": 9.141, "c": 11.316}, "sites": [["Y", "3a", 0, 0, 0], ["Mo", "18f", 0.0177, 0.1753, 0.4023], ["S", "6c", 0, 0, 0.2382], ["S", "18f", 0.0013, 0.622, 0.7488]], "relaxed_in": "r²SCAN", "starting_structure": "a calculated one from the Materials Project"}, "values": {"binding_energy_from_the_fermi_level_eV": 156.63, "counted_from": "the Fermi level"}, "ground_state": {"method": "r²SCAN", "program": "dft", "energy_above_hull_meV_per_atom": 0, "magnetic_order": "none"}, "notes_on_the_results": {"notes": ["The same calculation in plain r²SCAN gives 157.95 eV. Part of that difference is the core's own, and alike in all of the element's crystals.", "The remaining notes are on the crystal's structure and ground state.", "The ground state's Fermi level lies about 0.2 eV below a gap of about 1.1 eV, with 1 hole between them for every 15 atoms."]}, "run_times": {"this_property": ["HSE06 single point (15 atoms, 100 k-points): 29 s on 16 vCPUs (AMD EPYC).", "HSE06 ΔSCF core-level binding energy from a ground state and a spin-polarised core-hole run (30 atoms, 50 k-points): 22 min on 16 vCPUs (AMD EPYC).", "r²SCAN single point (15 atoms, 100 k-points): 13 s on 4 vCPUs (Intel Xeon).", "r²SCAN ΔSCF core-level binding energy from a ground state and a spin-polarised core-hole run (30 atoms, 50 k-points): 43 s on 16 vCPUs (AMD EPYC).", "Together these used 6.1 vCPU-hours."]}}